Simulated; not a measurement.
{"material": "CoAl(110) on HfO₂(110) (polar orthorhombic hafnia structure)", "family": "metal films on oxides and halides", "design": {"metal": "CoAl(110)", "substrate": "o-HfO2(110)"}, "interface": "CoAl(110) on HfO₂(110) (polar orthorhombic hafnia structure)", "metal_structure": "caesium chloride", "model": "A clean film on a clean face, at 0 K. It is strained to a common cell with at least six of its atoms to a layer, and never to a smaller one or a multiple of that, even where the two lattices match, so it usually meets the face at many different sites. The work of adhesion is the work to part them, or twice the metal's surface energy if that is less. The contact angle follows from it by the Young–Dupré equation.", "method": "r²SCAN+rVV10 with PAW at 450 eV, in the DFT code. The learned potential PET-MAD searched for the face's reconstruction and the film's placing, and DFT relaxed the lowest that it found, with the ceramic's lower half held and the film's outer layers rigid. There is no dipole correction. Each material's crystal and surface energy, and an insulator's band edges, were calculated once beforehand, and aren't among this design's timed runs.", "check_against_measurements": {"summary": "The work of adhesion was compared with published wetting, mostly read at second hand (Harding 1970, Ogino 1973, Li 1992, Gladkikh 2015, and others). Nearly all is of liquid drops, whose works were divided by 0.78, the median ratio of the liquids' measured tensions to the calculated surface energies. On 46 pairs, changes were 0.73 J/m² off, against 0.84 for predicting none, but changes of substrate alone were no better than predicting none, and Fe, Co and Ni on silica came out about 1 J/m² too low. So the least change is supported only for a change of metal. A single contact angle, fitted to all pairs, does better, at 0.60. Pairs that reacted in the laboratory were left out, though some are allowed here, such as Ti on MgO. The angle was not scored, and the height and the barrier are unchecked. Three pairs that were found later, on Y₂O₃ and BaTiO₃, were missed by 0.4 to 0.6 J/m², and leave those figures nearly as they are. Only 16 of the listed crystals were compared, so the rest are unchecked, as are films of Sb, Bi and compounds.", "properties": {"work of adhesion": {"bar": "missed, with an error in a change of 0.73 J/m² where at most 0.45 was allowed, and 73% of signs right where 80% were needed", "least_change_taken_as_resolved": "0.8 J/m²"}}, "failed": {"a work of adhesion's change between two substrates": "an error in a change of 0.68 J/m², against a bar of 0.45 and 0.60 for predicting no change"}}, "known_limit": "The work to part is the strained film's, while the metal's surface energy is the unstrained one. The contact angle, the cap on the work of adhesion and any interface energy therefore mix the two, and may be biased where the strain changes the film's area by over 5%, as it does in this cell. The size of that bias wasn't calculated.", "warnings": ["The film is perfectly ordered, and none of its elements is let gather at a face. Its contact angle is only formal."], "work_of_adhesion_J_per_m2": 1.95, "work_to_part_J_per_m2": 1.95, "work_to_part_before_sides_relax_J_per_m2": 2.73, "work_to_part_by_PET_MAD_J_per_m2": 1.54, "given_back_as_sides_relax_J_per_m2": {"film": 0.18, "ceramic": 0.6}, "contact_angle_degrees": 106, "metal_surface_energy_J_per_m2": 2.67, "ceramic_surface_energy_mean_of_both_faces_J_per_m2": 2.02, "first_layer_above_highest_ceramic_atom_angstrom": 1.8, "first_layer_to_nearest_ceramic_atom": {"Al–O": {"least_angstrom": 1.88, "mean_angstrom": 2.29, "film_atoms": 3, "film_atoms_near_the_least": 2, "near_means_within_angstrom": 0.35}, "Al–Hf": {"least_angstrom": 2.79, "mean_angstrom": 3.05, "film_atoms": 3, "film_atoms_near_the_least": 2, "near_means_within_angstrom": 0.35}, "Co–O": {"least_angstrom": 2.06, "mean_angstrom": 2.59, "film_atoms": 3, "film_atoms_near_the_least": 1, "near_means_within_angstrom": 0.35}, "Co–Hf": {"least_angstrom": 2.47, "mean_angstrom": 2.92, "film_atoms": 3, "film_atoms_near_the_least": 1, "near_means_within_angstrom": 0.35}}, "in_the_top_angstrom_of_a_cell_of_the_bare_face": "4 O and 2 Hf", "area_angstrom2": 36.6, "film_principal_strains": [0.0502, 0.0337], "angle_as_laid_between_film_shortest_in_plane_bond_and_face_shortest_repeat_degrees": 0.0, "k_mesh": [5, 4, 1], "electron_barrier_with_HSE06_edges_eV": 2.54, "ceramic_HSE06_gap_on_its_mesh_eV": 6.14, "barrier_range_over_the_middle_atoms_eV": 0.47, "barrier_definition": "The bulk's HSE06 conduction edge, lined up on the electrostatic potential at the slab's middle atoms, less the slab's r²SCAN+rVV10 Fermi level. The range is the span of those atoms' line-ups. That span is between single sites of a thin, relaxed slab, and isn't the mean's error. In 173 test designs the innermost atoms alone moved the mean by at most about 0.25 eV.", "bulk_HSE06_and_r2SCAN_edges_seconds_on_16_CPUs": 103, "crystals": ["HfO₂ is indexed in Pca21, with a = 5.230 Å, b = 5.018 Å, c = 5.045 Å, as DFT relaxed it. It started from the Materials Project's entry mp-685097, which PET-MAD relaxed first.", "CoAl is indexed in Pm-3m, with a = 2.818 Å, as DFT relaxed it. It started from the Materials Project's entry mp-284, which PET-MAD relaxed first."], "structure_relaxed_by_PET_MAD": {"cell_angstrom": [[0.0, 5.045, 0.0], [-7.248, 0.0, 0.0], [0.0, 0.0, 28.267]], "elements": ["O", "O", "O", "Hf", "Hf", "O", "O", "Hf", "Hf", "O", "O", "O", "O", "O", "O", "Hf", "Hf", "O", "O", "Hf", "Hf", "O", "O", "O", "O", "O", "O", "Hf", "Hf", "O", "O", "Hf", "Hf", "O", "O", "O", "Al", "Al", "Al", "Co", "Co", "Co", "Al", "Al", "Al", "Co", "Co", "Co", "Al", "Al", "Al", "Co", "Co", "Co", "Al", "Al", "Al", "Co", "Co", "Co"], "positions_angstrom": [[-2.454, 1.201, 5.5], [-6.848, 3.395, 5.515], [-2.361, 3.814, 5.672], [-4.039, 0.007, 5.947], [-0.706, 4.972, 5.973], [-5.944, 0.827, 6.04], [-4.441, 3.233, 6.796], [-2.484, 2.509, 7.228], [-6.286, 2.542, 7.247], [-0.796, 1.267, 7.596], [-3.631, 0.718, 7.706], [-0.757, 3.81, 7.702], [-5.897, 1.255, 9.059], [-3.083, 3.217, 9.101], [-5.81, 3.787, 9.154], [-0.362, 0.016, 9.394], [-4.152, 5.023, 9.566], [-2.184, 0.693, 9.977], [-0.678, 3.222, 10.433], [-5.982, 2.516, 10.85], [-2.497, 2.511, 10.98], [-4.324, 1.251, 11.253], [-7.043, 0.715, 11.309], [-4.208, 3.782, 11.324], [-2.172, 1.229, 12.732], [-6.508, 3.217, 12.737], [-2.025, 3.778, 12.754], [-3.846, -0.042, 13.028], [-0.336, 4.989, 13.114], [-5.629, 0.629, 13.698], [-4.128, 3.215, 14.063], [-2.164, 2.478, 14.413], [-5.99, 2.439, 14.627], [-0.544, 1.208, 14.769], [-3.254, 0.76, 15.102], [-0.49, 3.689, 14.884], [-5.575, 5.096, 16.937], [-10.563, 6.672, 16.806], [-7.911, 3.584, 16.76], [-7.898, 6.106, 16.824], [-5.575, 7.644, 17.076], [-10.369, 4.144, 16.863], [-6.829, 6.804, 18.861], [-4.318, 3.467, 18.853], [-9.199, 5.137, 18.748], [-6.81, 4.297, 18.852], [-4.363, 5.966, 18.858], [-9.199, 7.65, 18.779], [-5.583, 5.133, 20.775], [-10.415, 6.815, 20.775], [-7.999, 3.452, 20.775], [-7.999, 5.974, 20.775], [-5.583, 7.656, 20.775], [-10.415, 4.293, 20.775], [-6.791, 6.815, 22.767], [-4.375, 3.452, 22.767], [-9.207, 5.133, 22.767], [-6.791, 4.293, 22.767], [-4.375, 5.974, 22.767], [-9.207, 7.656, 22.767]]}, "structure_relaxed_by_DFT": {"cell_angstrom": [[0.0, 5.045, 0.0], [-7.248, 0.0, 0.0], [0.0, 0.0, 28.267]], "elements": ["O", "O", "O", "Hf", "Hf", "O", "O", "Hf", "Hf", "O", "O", "O", "O", "O", "O", "Hf", "Hf", "O", "O", "Hf", "Hf", "O", "O", "O", "O", "O", "O", "Hf", "Hf", "O", "O", "Hf", "Hf", "O", "O", "O", "Al", "Al", "Al", "Co", "Co", "Co", "Al", "Al", "Al", "Co", "Co", "Co", "Al", "Al", "Al", "Co", "Co", "Co", "Al", "Al", "Al", "Co", "Co", "Co"], "positions_angstrom": [[-2.454, 1.201, 5.5], [-6.848, 3.395, 5.515], [-2.361, 3.814, 5.672], [-4.039, 0.007, 5.947], [-0.706, 4.972, 5.973], [-5.944, 0.827, 6.04], [-4.441, 3.233, 6.796], [-2.484, 2.509, 7.228], [-6.286, 2.542, 7.247], [-0.796, 1.267, 7.596], [-3.631, 0.718, 7.706], [-0.757, 3.81, 7.702], [-5.897, 1.255, 9.059], [-3.083, 3.217, 9.101], [-5.81, 3.787, 9.154], [-0.362, 0.016, 9.394], [-4.152, 5.023, 9.566], [-2.184, 0.693, 9.977], [-0.68, 3.202, 10.396], [-5.984, 2.517, 10.856], [-2.496, 2.518, 10.987], [-4.326, 1.255, 11.241], [-7.024, 0.691, 11.292], [-4.21, 3.785, 11.311], [-2.156, 1.227, 12.693], [-6.521, 3.2, 12.712], [-2.013, 3.778, 12.727], [-3.837, -0.043, 13.031], [-0.331, 4.984, 13.112], [-5.625, 0.592, 13.696], [-4.123, 3.185, 14.001], [-2.156, 2.471, 14.379], [-5.973, 2.42, 14.612], [-0.547, 1.194, 14.74], [-3.227, 0.744, 15.05], [-0.487, 3.674, 14.874], [-5.551, 5.086, 16.906], [-10.552, 6.656, 16.771], [-7.867, 3.575, 16.744], [-7.881, 6.086, 16.797], [-5.538, 7.64, 17.037], [-10.335, 4.117, 16.839], [-6.802, 6.807, 18.815], [-4.294, 3.46, 18.819], [-9.167, 5.144, 18.716], [-6.781, 4.305, 18.824], [-4.333, 5.955, 18.824], [-9.178, 7.655, 18.742], [-5.556, 5.134, 20.733], [-10.389, 6.816, 20.733], [-7.973, 3.452, 20.733], [-7.973, 5.975, 20.733], [-5.556, 7.657, 20.733], [-10.389, 4.293, 20.733], [-6.765, 6.816, 22.725], [-4.348, 3.452, 22.725], [-9.181, 5.134, 22.725], [-6.765, 4.293, 22.725], [-4.348, 5.975, 22.725], [-9.181, 7.656, 22.725]]}, "run_times": ["search of a film's placings with PET-MAD (60 atoms): 171 s on 16 vCPUs (AMD EPYC).", "r²SCAN+rVV10 relaxation of a slab, 5 runs (24 to 60 atoms): 26 to 191 s each on 16 vCPUs (AMD EPYC).", "r²SCAN+rVV10 levels of a slab (60 atoms): 35 s on 16 vCPUs (AMD EPYC)."]}